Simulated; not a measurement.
{"formula": "Li2SiO3", "space_group": "Cmc2_1", "property": "the gap in a hybrid whose exact exchange follows the crystal's screening at every distance", "method": {"name": "a range-separated dielectric-dependent hybrid, starting from the crystal as relaxed in r²SCAN", "program": "dft", "run_in": "DD-RSH-CAM", "in_general": "DD-RSH-CAM (Chen et al., 2018, Phys. Rev. Materials 2, 073803) has full exact exchange at short range, and at long range a share 1/ε∞, by r²SCAN. Elements beyond Ni bring spin–orbit coupling, except beside some lanthanides. Zero-point motion is omitted. On 37 semiconductors without O or Cu, at measured cells, its mean error was 0.16 eV, and plain HSE06's 0.22. Many oxides' gaps are 0.5 to 1 eV too wide. The DFT code gives the permittivity, the screening and the levels. Our own scripts fit the range, and find the band edges, taking levels between the k-mesh's points from a like hybrid of shorter range."}, "notes": ["The DFT code calculated the crystal as relaxed in r²SCAN, with no atom moved, and made its orbitals self-consistent in the dielectric-dependent hybrid DD-RSH-CAM. Here its share of exact exchange falls from 100% at short range to 39.0% at long range, and the rest is PBE's. The share is half way down when two electrons are 0.34 Å apart."], "values": {"band_gap_by_DD-RSH-CAM_in_eV": 9.85, "excess_of_the_least_direct_gap_over_the_band_gap_by_DD-RSH-CAM_in_eV": 0.35, "electronic_permittivity_by_r²SCAN": 2.56, "inverse_range_of_the_screening_in_Å⁻¹": 1.41}, "structure": {"cell": {"a": 9.354, "b": 5.364, "c": 4.665}, "sites": [["Li", "8b", 0.1741, 0.1562, 0], ["Si", "4a", 0, 0.3282, 0.4959], ["O", "4a", 0, 0.3844, 0.8503], ["O", "8b", 0.1452, 0.1902, 0.4127]], "relaxed_in": "r²SCAN", "starting_structure": "a measured one from the Crystallography Open Database"}, "notes_on_the_results": {"notes": ["The share at long range is the inverse of the electronic permittivity, which by perturbation theory in r²SCAN is 2.56, the mean of the principal values 2.54, 2.54 and 2.61.", "The inverse range, μ = 1.41 Å⁻¹, is fitted to the screening, as calculated at 476 wavevectors in the random-phase approximation on r²SCAN's bands.", "Band gap in DD-RSH-CAM, without spin–orbit coupling: 9.85 eV, indirect, from the zone-boundary point k = (0, 0, 0.5) to Γ. The least direct gap is 10.20 eV, at Γ. Here k is in the reciprocal axes of the conventional cell."]}, "run_times": {"this_calculation": ["r²SCAN DFPT permittivity and Born charges with their ground state (12 atoms, 96 k-points): 41 s on 16 vCPUs (Intel Xeon).", "RPA@r²SCAN dielectric matrix at one q-point with its ground state (12 atoms, 6 k-points, 1,050 empty bands, 150 eV screening cutoff): 22 s on 16 vCPUs (Intel Xeon).", "DD-RSH-CAM single point (12 atoms, 48 k-points): 14 s on 16 vCPUs (AMD EPYC).", "DD-RSH-CAM's screened stand-in single point with band energies (12 atoms, 48 k-points, bands at 4 k-points): 16 s on 16 vCPUs (AMD EPYC).", "Together these used 25 vCPU-minutes."]}}